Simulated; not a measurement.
{"material": "amorphous SiO₂/largely crystalline HfO₂ with an oxide layer of 75% Li and 25% Al", "family": "dipole layers between amorphous silica and largely crystalline hafnia", "design": {"dopant": "Al", "codopant": "Li", "share": 75}, "added_cations_1e14_per_cm2": {"Al": 1.81, "Li": 5.44}, "method": "Learned potentials made this structure. NEP89 quenched the two films, and PET-MAD relaxed them, and then, with every mass set to 25 u, melted the middle of the stack at 5000 K, held it at 3200 K for 4.5 ps, cooled it to 1400 K in 9 ps and then to 100 K, and relaxed it. r²SCAN at 500 eV (PAW, Γ point, dipole correction) then relaxed it for up to 12 steps, towards 0.12 eV/Å. Atoms tagged 0 stayed where the potentials put them, and those tagged 2 moved as one body. The undoped stacks' and crystalline oxides' values were calculated beforehand in the DFT code, with the same PAW files. A threshold shift is the vacuum step of a blank, which is the same stack with a layer of HfO₂, less this stack's.", "check_against_measurements": "This method missed its check: for six elements, differences between mean shifts were 0.32 V off, where 0.25 was allowed and predicting no change gives 0.44. That supports a large change's direction, and not its size. The other quantities are unchecked. Measured with Al alone, in other stacks: +40 mV for each 10¹⁴/cm² (Suarez-Segovia et al., IEEE Electron Device Letters), and +0.12 V for 0.56 nm of its oxide (Zheng et al., IEEE Transactions on Electron Devices, 2022). No measured shift was compared for Li.", "limits": "There is no silicon channel, gate metal or fixed charge, and the layer was put at the interface by hand. The potentials have no explicit long-range electrostatics. PET-MAD's energies favour large dipoles more than r²SCAN's do, so it probably exaggerates differences between layers. The slab's free faces can set its gap. The melt's height is fixed by an assumed volume for each oxide, which the added thickness mostly repeats.", "note": "This is one small glass. Its step scatters from glass to glass by 0.6 to 1.2 V, depending on the layer, so only the mean of many is a prediction. A state's shares are as the DFT code divides it among the atoms, and another division would give other shares.", "zero_of_the_shifts": "The blank only adds HfO₂ to HfO₂, which should shift nothing, yet its vacuum step lies 0.26 ± 0.05 V from that of the stack with no layer, for an unknown cause. So the zero of these shifts is unsure by about that much, and those from the blank were mostly more negative than the measured ones.", "threshold_shift_of_all_cells_V": {"mean": -0.633, "standard_error": 0.081, "cells": 126, "mean_from_the_stack_with_no_layer": -0.372}, "r2SCAN": {"vacuum_step_hafnia_less_silica_eV": -0.458, "slab_gap_eV": 4.384, "highest_filled_state_shares": {"O": 0.95, "Si": 0.0, "Hf": 0.05, "Al": 0.0, "Li": 0.0}, "lowest_empty_state_shares": {"O": 0.4, "Si": 0.0, "Hf": 0.59, "Al": 0.0, "Li": 0.0}, "threshold_shift_V": -1.135, "largest_force_left_eV_per_angstrom": 0.086, "dopants": {"Al": {"effective_coordination_number": 3.98, "oxygen_bond_angstrom": 1.767, "share_of_its_oxygens_on_Si": 0.43, "share_of_its_oxygens_on_Hf": 0.57}, "Li": {"effective_coordination_number": 2.59, "oxygen_bond_angstrom": 1.924, "share_of_its_oxygens_on_Si": 0.79, "share_of_its_oxygens_on_Hf": 0.5}}, "Si_O_Si_bridges": 39, "oxygens_on_one_Si": 18, "O_O_bonds": 0}, "structure_from_the_learned_potentials": {"cell_angstrom": [10.5, 10.5, 28.0], "elements": "O O O Si O O Si O O Si Si Si O O Si Si O Si O Si O Si Si Si O O Si O Si O O O Si Si O O Si O O Si O O Si O O O O O O O O O O Si O Si Si O O Si O O O O O O O O Si O O O O O O O Hf Hf Hf Hf Hf Hf O Hf O Hf O O O O Hf O Hf O O O Hf O O Hf O O O O O O Hf Hf O O O O Hf Hf O O O O O O O O O O Hf O O O O O Hf Hf Hf Hf O Hf O Hf O O O O O Hf O O O O Al O Li Li Li Li Li Li O Al", "tags": "10010000100000111011110111110010001010000100001011110011000110000111010121122221211111121222112222112211111121212121211121222121221122221212122111111111111111", "positions_angstrom": [[2.827, 9.466, 12.853], [1.394, 6.51, 7.627], [8.62, 4.161, 5.37], [1.27, 4.606, 12.168], [8.257, 10.079, 8.91], [5.277, 7.773, 5.842], [3.845, 8.242, 6.41], [9.301, 0.424, 6.808], [5.04, 8.325, 10.359], [4.896, 7.31, 9.12], [1.675, 0.043, 8.996], [8.517, 4.153, 8.498], [9.757, 8.275, 7.541], [2.667, 0.768, 7.959], [7.683, 0.665, 10.043], [4.834, 5.173, 13.624], [3.929, 4.147, 14.44], [6.628, 7.547, 6.696], [4.471, 5.832, 9.771], [2.973, 0.239, 11.856], [4.442, 3.014, 10.26], [5.508, 9.489, 11.408], [4.367, 3.67, 6.413], [0.975, 8.307, 15.544], [10.261, 8.666, 11.636], [1.315, 3.754, 13.518], [8.906, 4.664, 11.477], [0.941, 6.233, 12.27], [2.022, 5.938, 6.245], [6.277, 7.185, 8.263], [6.96, 10.04, 11.012], [3.202, 4.806, 6.278], [3.911, 0.792, 6.948], [8.727, 9.536, 7.459], [6.602, 1.882, 9.666], [3.847, 7.892, 8.014], [10.365, 7.137, 11.326], [3.892, 2.138, 5.99], [4.679, 3.568, 8.002], [0.535, 7.675, 8.348], [0.061, 2.708, 6.539], [8.1, 3.897, 12.644], [7.195, 4.681, 6.04], [7.486, 8.92, 6.628], [1.434, 8.998, 8.592], [0.747, 5.16, 5.528], [10.438, 4.025, 11.301], [3.81, 9.864, 6.167], [0.112, 6.932, 9.728], [8.842, 1.153, 11.006], [5.579, 9.022, 12.935], [4.497, 0.262, 11.265], [7.202, 4.192, 7.578], [10.064, 4.243, 6.19], [9.026, 6.261, 11.796], [4.144, 4.557, 10.77], [5.148, 2.332, 8.931], [7.341, 6.294, 5.979], [0.371, 0.977, 8.794], [6.555, 0.257, 17.708], [2.032, 0.083, 10.53], [2.702, 7.331, 5.655], [9.688, 4.899, 7.641], [8.979, 2.593, 8.615], [5.714, 4.137, 5.562], [2.601, 4.554, 11.229], [5.152, 4.628, 12.093], [8.209, 4.608, 9.999], [9.943, 1.676, 7.663], [3.194, 1.563, 15.11], [5.21, 1.019, 7.944], [4.031, 6.554, 13.466], [9.844, 1.0, 22.63], [8.605, 2.074, 15.43], [0.463, 1.098, 14.601], [1.095, 3.393, 20.614], [2.847, 4.81, 21.095], [1.095, 2.147, 22.202], [8.101, 7.392, 22.205], [9.648, 5.754, 17.092], [6.347, 4.811, 21.095], [8.019, 3.274, 18.506], [1.326, 1.564, 17.062], [8.372, 8.671, 18.478], [0.074, 8.298, 14.271], [1.128, 8.768, 18.55], [4.623, 2.722, 16.824], [8.106, 8.641, 20.622], [9.684, 4.59, 18.88], [1.096, 5.92, 20.815], [9.848, 10.056, 21.108], [1.098, 8.642, 20.622], [1.042, 3.051, 18.458], [7.728, 4.41, 16.812], [9.851, 8.688, 22.584], [2.846, 8.69, 22.578], [8.096, 2.145, 22.2], [2.844, 3.443, 22.57], [7.984, 10.237, 16.969], [6.208, 6.243, 16.359], [9.845, 3.441, 22.575], [4.596, 0.672, 20.811], [2.443, 7.309, 18.45], [4.533, 5.458, 17.156], [7.802, 7.072, 17.25], [0.43, 9.43, 16.64], [7.947, 3.799, 14.735], [4.12, 8.365, 14.15], [4.598, 5.924, 20.807], [2.769, 4.685, 18.905], [6.344, 3.442, 22.566], [2.648, 10.082, 18.655], [2.844, 10.058, 21.104], [3.306, 0.956, 17.229], [2.851, 6.248, 22.623], [6.352, 4.486, 19.02], [8.098, 0.668, 20.816], [0.98, 4.507, 17.082], [9.679, 2.158, 18.029], [2.591, 8.48, 15.495], [2.846, 1.002, 22.626], [3.035, 2.243, 18.726], [1.094, 0.67, 20.817], [4.594, 3.398, 20.611], [6.346, 10.059, 21.103], [6.558, 9.682, 18.939], [6.348, 6.248, 22.622], [5.388, 7.801, 15.629], [8.102, 3.393, 20.614], [8.099, 5.921, 20.811], [10.039, 0.902, 16.314], [4.548, 3.722, 18.503], [4.595, 2.148, 22.196], [4.599, 7.394, 22.201], [9.847, 6.246, 22.627], [9.848, 4.808, 21.099], [6.26, 5.314, 14.512], [1.098, 7.393, 22.206], [6.724, 1.761, 18.306], [6.349, 8.69, 22.575], [9.877, 9.891, 19.022], [4.597, 8.646, 20.619], [6.344, 1.001, 22.624], [2.518, 5.901, 17.234], [5.23, 0.166, 16.8], [9.26, 5.314, 15.099], [2.469, 1.599, 12.486], [0.852, 6.811, 16.255], [1.801, 2.077, 14.025], [6.181, 2.517, 14.326], [10.364, 2.035, 10.707], [10.057, 6.533, 13.921], [6.381, 2.921, 12.294], [7.053, 1.008, 15.069], [8.95, 9.895, 11.776], [0.893, 9.229, 12.962], [9.983, 7.362, 18.399], [4.59, 2.666, 15.066]]}, "structure_after_r2SCAN": {"cell_angstrom": [10.5, 10.5, 28.0], "elements": "O O O Si O O Si O O Si Si Si O O Si Si O Si O Si O Si Si Si O O Si O Si O O O Si Si O O Si O O Si O O Si O O O O O O O O O O Si O Si Si O O Si O O O O O O O O Si O O O O O O O Hf Hf Hf Hf Hf Hf O Hf O Hf O O O O Hf O Hf O O O Hf O O Hf O O O O O O Hf Hf O O O O Hf Hf O O O O O O O O O O Hf O O O O O Hf Hf Hf Hf O Hf O Hf O O O O O Hf O O O O Al O Li Li Li Li Li Li O Al", "tags": "10010000100000111011110111110010001010000100001011110011000110000111010121122221211111121222112222112211111121212121211121222121221122221212122111111111111111", "positions_angstrom": [[2.775, 9.754, 12.897], [1.394, 6.51, 7.627], [8.62, 4.161, 5.37], [1.181, 4.798, 12.078], [8.257, 10.079, 8.91], [5.277, 7.773, 5.842], [3.845, 8.242, 6.41], [9.301, 0.424, 6.808], [5.011, 8.359, 10.34], [4.896, 7.31, 9.12], [1.675, 0.043, 8.996], [8.517, 4.153, 8.498], [9.757, 8.275, 7.541], [2.667, 0.768, 7.959], [7.684, 0.676, 10.038], [4.657, 5.43, 13.552], [3.737, 4.408, 14.336], [6.628, 7.547, 6.696], [4.43, 5.85, 9.708], [2.962, 0.451, 11.823], [4.439, 3.068, 10.262], [5.458, 9.56, 11.358], [4.367, 3.67, 6.413], [0.783, 8.781, 15.375], [10.186, 8.797, 11.407], [1.224, 4.003, 13.448], [8.805, 4.822, 11.424], [0.845, 6.417, 12.21], [2.022, 5.938, 6.245], [6.277, 7.185, 8.263], [6.924, 10.077, 10.988], [3.202, 4.806, 6.278], [3.911, 0.792, 6.948], [8.727, 9.536, 7.459], [6.602, 1.898, 9.646], [3.847, 7.892, 8.014], [10.258, 7.251, 11.227], [3.892, 2.138, 5.99], [4.679, 3.568, 8.002], [0.535, 7.675, 8.348], [0.061, 2.708, 6.539], [7.955, 4.108, 12.581], [7.195, 4.681, 6.04], [7.486, 8.92, 6.628], [1.434, 8.998, 8.592], [0.747, 5.16, 5.528], [10.338, 4.194, 11.252], [3.81, 9.864, 6.167], [0.083, 6.895, 9.68], [8.83, 1.184, 11.004], [5.496, 9.144, 12.893], [4.468, 0.36, 11.191], [7.202, 4.192, 7.578], [10.064, 4.243, 6.19], [8.902, 6.424, 11.681], [4.066, 4.614, 10.727], [5.148, 2.332, 8.931], [7.341, 6.294, 5.979], [0.371, 0.977, 8.794], [6.251, 0.779, 17.559], [2.008, 0.125, 10.538], [2.702, 7.331, 5.655], [9.688, 4.899, 7.641], [8.979, 2.593, 8.615], [5.714, 4.137, 5.562], [2.495, 4.667, 11.113], [5.026, 4.8, 12.062], [8.131, 4.659, 9.955], [9.943, 1.676, 7.663], [3.02, 1.876, 15.051], [5.21, 1.019, 7.944], [3.87, 6.813, 13.346], [9.512, 1.646, 22.49], [8.472, 2.548, 15.331], [0.295, 1.48, 14.488], [0.762, 4.039, 20.474], [2.515, 5.456, 20.956], [0.762, 2.794, 22.062], [7.768, 8.038, 22.066], [9.313, 6.315, 16.995], [6.014, 5.457, 20.955], [7.736, 3.8, 18.404], [1.094, 2.221, 16.916], [8.038, 9.218, 18.356], [-0.014, 8.832, 14.033], [0.806, 9.359, 18.441], [4.336, 3.222, 16.776], [7.774, 9.288, 20.483], [9.372, 5.193, 18.766], [0.764, 6.567, 20.675], [9.515, 10.702, 20.968], [0.766, 9.288, 20.482], [0.754, 3.69, 18.344], [7.465, 4.886, 16.693], [9.518, 9.335, 22.445], [2.514, 9.337, 22.438], [7.764, 2.791, 22.06], [2.512, 4.089, 22.431], [7.636, 10.706, 16.793], [5.967, 6.554, 16.363], [9.513, 4.087, 22.436], [4.263, 1.318, 20.672], [2.079, 7.896, 18.275], [4.147, 5.968, 16.966], [7.494, 7.531, 17.232], [0.36, 9.967, 16.448], [7.747, 4.234, 14.644], [4.022, 8.582, 14.12], [4.265, 6.571, 20.667], [2.417, 5.325, 18.764], [6.011, 4.088, 22.426], [2.329, 10.684, 18.613], [2.512, 10.705, 20.965], [3.023, 1.523, 17.203], [2.518, 6.894, 22.484], [6.024, 5.111, 18.825], [7.766, 1.315, 20.676], [0.675, 5.106, 16.939], [9.425, 2.748, 17.94], [2.411, 8.5, 15.441], [2.513, 1.648, 22.487], [2.707, 2.858, 18.667], [0.761, 1.316, 20.677], [4.261, 4.044, 20.472], [6.013, 10.706, 20.964], [6.242, 10.263, 18.826], [6.015, 6.894, 22.483], [5.28, 8.162, 15.582], [7.769, 4.039, 20.474], [7.766, 6.568, 20.672], [9.893, 1.43, 16.204], [4.174, 4.347, 18.379], [4.262, 2.794, 22.056], [4.267, 8.041, 22.062], [9.514, 6.892, 22.488], [9.515, 5.454, 20.96], [6.041, 5.646, 14.461], [0.765, 8.039, 22.067], [6.498, 2.281, 18.12], [6.016, 9.336, 22.436], [9.54, 10.49, 18.834], [4.265, 9.293, 20.48], [6.011, 1.648, 22.485], [2.169, 6.54, 17.002], [4.899, 0.673, 16.704], [8.984, 5.786, 14.98], [2.444, 1.841, 12.386], [0.389, 7.333, 16.059], [1.698, 2.344, 13.911], [6.011, 2.831, 14.302], [10.285, 2.159, 10.684], [10.071, 6.91, 13.973], [6.222, 3.132, 12.312], [7.005, 1.387, 14.999], [8.924, 9.998, 11.935], [0.932, 9.352, 12.608], [9.69, 7.974, 18.249], [4.42, 2.974, 15.032]]}, "run_times": ["melt and quench of 2 cells with the learned potential PET-MAD, 64 runs (158 atoms): 1,994 to 8,509 s each on 4 vCPUs (AMD EPYC, Intel Xeon).", "r²SCAN relaxation, 126 runs (158 atoms): 89 to 1,089 s each on 16 vCPUs (AMD EPYC, Intel Xeon).", "HSE06 single point, 4 runs (158 atoms): 384 to 628 s each on 16 vCPUs (AMD EPYC, Intel Xeon)."]}